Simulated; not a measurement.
{"formula": "Cs2Ti(IO3)6", "space_group": "R-3", "property": "band gap", "method": {"name": "HSE06, without phonons or spin–orbit coupling, but for the values that name the coupling", "program": "dft"}, "notes": ["The change that spin–orbit coupling makes to the gap is from HSE06 made self-consistent with it.", "Coordinates of k are in the reciprocal axes of the conventional cell."], "structure": {"cell": {"a": 11.715, "c": 11.699}, "sites": [["Cs", "6c", 0, 0, 0.3364], ["Ti", "3a", 0, 0, 0], ["I", "18f", 0.0244, 0.4061, 0.7741], ["O", "18f", 0.0359, 0.5736, 0.3623], ["O", "18f", 0.0468, 0.1492, 0.1016], ["O", "18f", 0.0554, 0.535, 0.1311]], "relaxed_in": "r²SCAN", "starting_structure": "a measured one from the Crystallography Open Database"}, "values": {"band_gap_eV": 4.05, "gap_type": "indirect", "valence_top_at": "Γ", "conduction_bottom_at": "zone-boundary point k = (0.5, 0.5, 0)", "least_direct_gap_eV": 4.19, "least_direct_gap_at": "Γ", "band_gap_with_spin_orbit_eV": 4.03, "least_direct_gap_with_spin_orbit_eV": 4.15}, "ground_state": {"method": "r²SCAN", "program": "dft", "energy_above_hull_meV_per_atom": 0, "band_gap_eV": 3.07, "band_gap_with_spin_orbit_eV": 3.05, "magnetic_order": "none"}, "notes_on_the_results": {"on_the_method": {"known_error": "In our tests on 35 oxides of early transition metals to which it gave over 4 eV, HSE06's gap was always wider than the measured one, mostly an edge of absorption, by 1.0 eV on average."}}, "run_times": {"this_property": ["HSE06 single point with band energies, 2 runs (27 atoms, 3×3×3 k-mesh): 27 s (bands at 1 k-point) and 74 s (bands at 3 k-points) on 16 vCPUs.", "HSE06+SOC single point with band energies (27 atoms, 3×3×3 k-mesh, bands at 1 k-point): 2.3 min on 32 vCPUs (AMD EPYC).", "Together these used 99 vCPU-minutes."]}}